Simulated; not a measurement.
{"formula": "CaLaMgAl2Si3O12(OH)", "space_group": "P2_1/m", "property": "band gap under pressure", "method": {"name": "r²SCAN, from cells of slightly less and more volume with the shape and atoms relaxed, at 0 K", "program": "dft", "known_error": "In our tests of r²SCAN on nine mostly stiff crystals without moments, the gap's dE/d ln V was on average 1.0 eV from the measured one and its dE/dP 7 meV per GPa, though a soft crystal's error per GPa can be many times that."}, "notes": ["The remaining notes are on the crystal's structure and ground state.", "The gap in r²SCAN is typically 20 to 30% too narrow, by our tests."], "values": {"gap_slope_with_pressure_meV_per_GPa": 56.1, "gap_slope_with_log_volume_eV": -7.43, "least_direct_gap_slope_with_log_volume_eV": -7.47, "hydrostatic_bulk_modulus_GPa": 132}, "structure": {"cell": {"a": 8.921, "b": 5.667, "c": 10.113, "beta": 114.45}, "sites": [["Ca", "2e", 0.2368, 0.25, 0.348], ["La", "2e", 0.4071, 0.25, 0.0741], ["Mg", "2e", 0.2922, 0.25, 0.711], ["Al", "2a", 0, 0, 0], ["Al", "2c", 0, 0, 0.5], ["H", "2e", 0.0552, 0.25, 0.8183], ["Si", "2e", 0.6643, 0.25, 0.4612], ["Si", "2e", 0.6846, 0.25, 0.7821], ["Si", "2e", 0.8178, 0.25, 0.1815], ["O", "2e", 0.0465, 0.25, 0.6253], ["O", "2e", 0.079, 0.25, 0.9226], ["O", "2e", 0.4884, 0.25, 0.3259], ["O", "2e", 0.535, 0.25, 0.8295], ["O", "2e", 0.6233, 0.25, 0.6058], ["O", "2e", 0.9367, 0.25, 0.0926], ["O", "2e", 0.9565, 0.25, 0.3519], ["O", "4f", 0.2058, 0.5114, 0.1567], ["O", "4f", 0.2347, 0.5071, 0.5352], ["O", "4f", 0.3058, 0.5246, 0.8588]], "relaxed_in": "r²SCAN", "starting_structure": "a calculated one from the Materials Project"}, "ground_state": {"method": "r²SCAN", "program": "dft", "energy_above_hull_meV_per_atom": 0, "band_gap_eV": 5.23, "magnetic_order": "none"}, "notes_on_the_results": {"notes": ["With 2% less and more volume (steps of 0.02 in ln V), and the shape and atoms relaxed, the pressure changes by +2.79 and −2.51 GPa, which is a bulk modulus of 132 GPa. Each 1% of volume changes a by 0.35%, b by 0.29% and c by 0.45%, and the angles too.", "The r²SCAN gap changes by +148 meV when squeezed and by −149 meV when stretched, so dE/d ln V is −7.43 eV and dE/dP is 56.1 meV per GPa.", "The least direct gap changes by +149 meV when squeezed and by −150 meV when stretched, so its dE/d ln V is −7.47 eV and its dE/dP is 56.4 meV per GPa."]}, "run_times": {"this_property": ["r²SCAN relaxation in a fixed cell, 7 runs (44 atoms, 96 k-points): from 42 s (4 steps) to 75 s (6 steps) on 16 vCPUs, summing to 6.8 min.", "r²SCAN single point with band energies, 3 runs (44 atoms, 24 k-points): from 20 s (bands at 37 k-points) to 30 s (bands at 55 k-points) on 16 vCPUs, summing to 74 s.", "Together these used 2.2 vCPU-hours."]}}